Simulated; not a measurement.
{"formula": "Mg2NbN3", "space_group": "C2/c", "property": "point defect", "of": {"defect": "Al on Mg's site"}, "method": {"name": "r²SCAN supercell at one k-point, searched from several starting structures in PBEsol, corrected for its size, and set against HSE06's band edges", "program": "VASP 6.6.1, with our DFT code for the band edges and the permittivity, and pydefect 0.10.1 for the correction"}, "notes": ["Charges from +1 to −1 were calculated, in a supercell of 72 atoms whose images lie 9.5 Å apart. There, at one mean-value k-point, away from Γ, VASP relaxed ten defect structures with PBEsol, and then, with r²SCAN, the best at each charge that the defect held. A relaxation stops, often at its first step in the second functional, once it is predicted to gain under 4 meV more in the first or 8 meV in the second, and that gain is counted. One that runs out of steps may have up to 50 meV left. The size correction (after Kumagai and Oba) uses a static permittivity of 11 to 76 by axis.", "Only the nearest neighbours are listed, so longer bonds may be left out.", "The remaining notes are on the crystal's structure and ground state.", "The gap in r²SCAN is typically 20 to 30% too narrow, by our tests."], "caution": "Some of these results are doubtful; see the notes after them.", "values": {"host_band_gap_eV": 2.31, "stable_charges": [1, 0], "further_charges_may_be_stable": true, "transition_levels": [{"charges": "+1/0", "above_valence_band_eV": 2.29, "below_conduction_band_eV": 0.02, "kind": "shallow donor"}], "formation_energy_with_fermi_level_at_valence_band_top_eV": {"+1": -0.92, "0": 1.37}, "formation_energy_with_fermi_level_in_mid_gap_eV": 0.24, "growth_for_these_energies": {"favours_the_defect": "most", "chemical_potentials_from_elements_at_0_K_eV": {"Al": -1.26, "Mg": -0.2}, "in_equilibrium_with": ["solid MgNb₂N₃ from our own calculations", "solid AlN from the Materials Project"]}}, "structure": {"cell": {"a": 9.485, "b": 6.153, "c": 5.7, "beta": 117.83}, "sites": [["Mg", "8f", 0.1649, 0.0806, 0.0772], ["Nb", "4e", 0, 0.4106, 0.25], ["N", "4e", 0, 0.0995, 0.25], ["N", "8f", 0.1563, 0.4303, 0.0736]], "relaxed_in": "r²SCAN", "starting_structure": "a calculated one from the Materials Project"}, "ground_state": {"method": "r²SCAN", "program": "our DFT code", "energy_above_hull_meV_per_atom": 0, "magnetic_order": "none"}, "notes_on_the_results": {"notes": ["Aligned by the mean electrostatic potential, HSE06's valence-band top lies 0.48 eV below r²SCAN's, and its conduction-band bottom 0.25 eV above r²SCAN's, whose gap is 1.58 eV with the supercell's settings. Unless it is said below, a deep level stays put while those edges move, so its depth changes by that edge's shift.", "The level (+1/0) is shallow: no deeper state of its electron was found by a search that began in PBEsol, and a hydrogen-like model with a calculated band mass of 0.64 free-electron masses binds it by roughly 0.02 eV.", "At a charge of +1, it has 5 N at 1.94 to 2.20 Å, where Mg had 5 N at 2.10 to 2.23 Å.", "At a charge of −1 the extra electrons spread widely from each of the search's usual starting structures that settled in PBEsol, whose conduction band lies too low. So four distorted starting structures were relaxed again at a k-point where that band lies 0.45 eV higher. None gave a settled structure with those electrons localised in the gap. A DX centre isn't ruled out.", "N₂ is taken as no richer than at 1000 K and 1 bar, and all else is at 0 K. With the Fermi level less than 0.92 eV above the valence-band top its energy is below zero, so it would form until it had pushed the Fermi level back."], "on_the_method": {"known_error": "Twenty donors' levels were 0.15 eV from measured ones on average, but the seven deeper than 0.1 eV were 0.4 off and the worst 1.4; formation energies were 0.5 eV off for Schottky and Frenkel pairs, nearly all in halides, and a like calculation of neutral oxygen vacancies was 0.8 eV off."}}, "run_times": {"this_property": ["Our DFT code, r²SCAN single point (12 atoms, 60 k-points): 6 s on 4 vCPUs (Intel Xeon 6975P-C).", "Our DFT code, HSE06 single point with band energies (12 atoms, 60 k-points, bands at 5 k-points): 46 s on 16 vCPUs (AMD EPYC).", "Our DFT code, r²SCAN single point with band energies (12 atoms, 5×5×5 k-mesh, bands at 4 k-points): 9 s on 4 vCPUs (AMD EPYC).", "Our DFT code, r²SCAN DFPT Γ-point phonons, permittivity and Born charges with their ground state (12 atoms, 105 k-points, further k-points of its own for the field's response): 44 s on 16 vCPUs (Intel Xeon).", "pydefect, finite-size charge corrections, 9 runs: 3 to 4 s each on 4 vCPUs (AMD EPYC), summing to 28 s.", "Its runs, timed or not, include those on the perfect crystal, and any on an element, but not those behind its hull of competing phases."]}}